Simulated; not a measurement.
{"formula": "UMo2O8", "space_group": "Pban", "property": "magnetic ground state among collinear orders", "method": {"name": "r²SCAN+U (U = 1 eV on uranium and 2.7 eV on Mo)", "program": "dft", "known_error": "On oxides and halides of Ce and uranium we have tested it on only two measured magnets, which are too few to give its error."}, "notes": ["The moments are spins alone, and a site's is that within a sphere whose radius is about 0.4 of its atom's shortest bond.", "A label such as O3 counts that element's sites, in the structure's order.", "The values with spin–orbit coupling rest on a further run, with no atom moved and the spins started along c. All the others leave it out. A small change in an actinide's spin doesn't show that the coupling matters little.", "The moments on uranium are the spins alone, without the orbital moment, which opposes the spin and is usually as large or larger. The real moments on uranium, and their order, may be quite different, or they may vanish.", "In our tests on UO₂, CeO₂ and CeF₃, the gap in r²SCAN+U was about 1 to 3 eV too narrow (against the measured gaps in Chen and Kaltsoyannis, J. Phys. Chem. C 126, 11426, 2022; Lukens et al., Chemical Science, 2023; and Itoh et al., Journal of Luminescence, 2009)."], "caution": "Some of these results are doubtful; see the notes after them.", "values": {"magnetic_order": "antiferromagnetic", "kind_of_order_is_decided_in_this_method": true, "net_moment_μB_per_formula_unit": 0.0, "site_moments_μB": {"U": [0.92, -0.92], "Mo": [0.19, -0.19], "O3": [0.09, -0.09]}, "with_spin_orbit": {"sizes_of_spin_moments_μB": {"U": 0.85, "Mo": 0.19}}, "without_it_on_the_same_k_points": {"sizes_of_spin_moments_μB": {"U": 0.92, "Mo": 0.19}}, "list_of_orders": [{"order": "the ground state's order (spins opposed in none of the U–U pairs at 3.71 Å, all at 4.13 Å and all at 9.51 Å)", "energy_meV_per_magnetic_atom": -105}, {"order": "spins opposed in none of the U–U pairs at 3.71 Å, none at 4.13 Å and all at 9.51 Å", "energy_meV_per_magnetic_atom": -96}, {"order": "spins opposed in half of the U–U pairs at 3.71 Å, all at 4.13 Å and none at 9.51 Å", "energy_meV_per_magnetic_atom": -12.2}, {"order": "spins opposed in none of the U–U pairs at 3.71 Å, all at 4.13 Å and none at 9.51 Å", "energy_meV_per_magnetic_atom": -8.2}, {"order": "parallel spins", "energy_meV_per_magnetic_atom": 0}]}, "structure": {"origin_choice": 2, "cell": {"a": 7.34, "b": 20.141, "c": 4.132}, "sites": [["U", "4i", 0.25, 0.0131, 0], ["Mo", "8m", 0.0025, 0.6607, 0.0943], ["O", "4g", 0.05, 0.25, 0], ["O", "4i", 0.25, 0.1334, 0], ["O", "4i", 0.25, 0.6733, 0], ["O", "4j", 0.25, 0.0146, 0.5], ["O", "8m", 0.0026, 0.6597, 0.5051], ["O", "8m", 0.0373, 0.5635, 0.0078]], "relaxed_in": "r²SCAN+U (U = 1 eV on uranium and 2.7 eV on Mo)", "starting_structure": "a measured one from the Crystallography Open Database"}, "ground_state": {"method": "r²SCAN+U", "program": "dft", "energy_above_hull_meV_per_atom": 0}, "notes_on_the_results": {"notes": ["By their coarse meshes of k-points, the list's energies can be several meV off.", "Spins are parallel out to 3.71 Å, and opposed in all of the U–U pairs at 4.13 Å and in all at 5.55 Å. The pairs that O bridges at over 140° are Mo–O–Mo at 3.68 to 3.79 Å (148 to 164°), 1/3 opposed; Mo–O–U at 3.96 Å (141°), all parallel; and U–O–U at 4.13 Å (178°), all opposed.", "This is the lowest state found from 14 collinear starts. The list's distances and energies, per U, are from rougher runs with fewer k-points, on the structure relaxed from parallel spins. With the two compared states relaxed and with the full k-points, this state lies 134 meV per U below parallel spins. The list leaves out further states, from −2.9 up.", "The electrons with a U may settle in several states, and this is the lowest that a search found in this cell."]}}